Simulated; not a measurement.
{"formula": "YPSe3S", "space_group": "P-1", "property": "point defect", "of": {"defect": "Br on Se's site", "site": ["Se", "2i", 0.4276, 0.2614, 0.3846]}, "method": {"name": "HSE06 supercell at one k-point, with the atoms held where r²SCAN+rVV10 left them after a search in PBEsol, and corrected for its size", "program": "VASP 6.6.1, with our DFT code for the band gap and the permittivities, and pydefect 0.10.1 for the correction"}, "notes": ["Only the nearest neighbours are listed, so longer bonds may be left out.", "The remaining notes are on the crystal's structure and ground state.", "The gap in r²SCAN+rVV10 is typically 20 to 30% too narrow, by our tests."], "caution": "Some of these results are doubtful; see the notes after them.", "structure": {"cell": {"a": 6.664, "b": 6.819, "c": 7.162, "alpha": 84.92, "beta": 88.39, "gamma": 80.21}, "sites": [["Y", "2i", 0.2122, 0.1963, 0.0662], ["P", "2i", 0.3076, 0.7704, 0.7986], ["Se", "2i", 0.0753, 0.0421, 0.7341], ["Se", "2i", 0.1225, 0.533, 0.7679], ["Se", "2i", 0.4276, 0.2614, 0.3846], ["S", "2i", 0.3949, 0.7772, 0.0727]], "relaxed_in": "r²SCAN+rVV10", "starting_structure": "a calculated one from the Open Quantum Materials Database"}, "values": {"host_band_gap_eV": 2.15, "stable_charges": [1, 0, -1], "transition_levels": [{"charges": "+1/0", "above_valence_band_eV": 1.33, "below_conduction_band_eV": 0.82}, {"charges": "0/-1", "above_valence_band_eV": 1.36, "below_conduction_band_eV": 0.79}]}, "ground_state": {"method": "r²SCAN+rVV10", "program": "our DFT code", "energy_above_hull_meV_per_atom": 15, "magnetic_order": "none"}, "notes_on_the_results": {"notes": ["Charges from +1 to −1 were calculated, in a supercell of 48 atoms whose images lie 11.0 Å apart. There, at one mean-value k-point, away from Γ, VASP relaxed twelve defect structures with PBEsol, and then, with r²SCAN+rVV10, the best at each charge that the defect held. A relaxation stops, often at its first step in the second functional, once it is predicted to gain under 4 meV more in the first or 8 meV in the second, and that gain is counted. One that runs out of steps may have up to 50 meV left. The size correction (after Kumagai and Oba) uses a static permittivity of 5.5 to 10.8 by axis. Of three sites it is on the one that is lowest at a charge of +1, by 0.12 and 0.12 eV in PBEsol. Its other charges were started only there, and on another site its levels may differ.", "VASP then ran HSE06 on three of the defect's structures and on the perfect cell, with the atoms held. Those are the states that were stable in r²SCAN or might become so, and the hybrid hasn't tested any other charge. The valence-band top is the perfect cell's highest level, moved by r²SCAN's step from its k-point to the true top, and the gap of 2.1 eV is HSE06's by our DFT code.", "As the Fermi level rises through the gap, the defect's charge goes from +1 to 0, then −1. (+1/0) lies 1.33 eV above the valence-band top and 0.82 eV below the conduction-band bottom. (0/−1) lies 1.36 eV above the valence-band top and 0.79 eV below the conduction-band bottom.", "Counting from the valence-band top, the study from r²SCAN+rVV10's energies, in the same gap, has (+1/0) at 1.18 eV; (0/−1) at 1.37 eV.", "At a charge of +1, it has 1 P at 2.31 Å and 1 Y at 2.95 Å, where Se had 1 P at 2.16 Å and 1 Y at 2.83 Å. At a charge of 0, with one unpaired electron and 82% of the atoms' spin on one P, one Br and two Se, it has 1 P at 2.69 Å and 1 Y at 2.76 Å, where Se had 1 P at 2.16 Å and 1 Y at 2.83 Å, and lies 0.4 Å off the site. At a charge of −1, it has 1 Y at 2.66 Å and 1 P at 2.96 Å, where Se had 1 P at 2.16 Å and 1 Y at 2.83 Å, and lies 0.7 Å off the site.", "The charge 0 is stable by only 0.02 eV, which is within this method's error, so it may not be stable at all.", "The remaining notes are on the crystal's structure and ground state.", "Another structure of this formula, one from OQMD in space group P-1 too but with its atoms arranged differently, lies 13 meV per atom below the crystal."], "on_the_method": {"known_error": "Twenty donors' levels were 0.13 eV from measured ones on average, but the eight deeper than 0.1 eV were 0.3 off and the worst 1.2."}}, "run_times": {"this_property": ["Our DFT code, r²SCAN single point (12 atoms, 36 k-points): 11 s on 4 vCPUs (AMD EPYC).", "Our DFT code, r²SCAN single point (12 atoms, 140 k-points): 12 s on 16 vCPUs (AMD EPYC).", "Our DFT code, r²SCAN single point with band energies, 2 runs (12 atoms, 36 k-points): 9 s (bands at 66 k-points) and 17 s (bands at 126 k-points) on 16 vCPUs (AMD EPYC).", "Our DFT code, r²SCAN single point with band energies, 3 runs (12 atoms): from 16 s (60 k-points, bands at 4 k-points) to 18 s (36 k-points, bands at 15 k-points) on 4 vCPUs (AMD EPYC), summing to 51 s.", "Our DFT code, HSE06 single point with band energies (12 atoms, 36 k-points, bands at 5 k-points): 3.5 min on 16 vCPUs (AMD EPYC).", "Our DFT code, r²SCAN DFPT Γ-point phonons, permittivity and Born charges with their ground state (12 atoms, 48 k-points, further k-points of its own for the field's response): 71 s on 16 vCPUs (Intel Xeon).", "pydefect, finite-size charge corrections, 13 runs: 3 s each on 4 vCPUs (AMD EPYC), summing to 39 s.", "Its runs, timed or not, include those on the perfect crystal, and the semilocal search for the defect's structures."]}}